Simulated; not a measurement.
{"property": "core-level binding energies and their shifts (XPS)", "surface": "bare Mo(110)", "species": "H2O (water), after a reaction on the surface. It is split into OH (bonded to the surface's Mo) and H (bonded to the surface's Mo). Within the adsorbate 1 O–H bond opened.", "structure_from": "r²SCAN+rVV10 in our DFT code relaxed it, after a search with a learned potential. That search was for the whole adsorbate and met this product on the way, so other products may lie lower, and the barrier to it wasn't calculated. In that functional it lies at -2.35 eV from the clean slab and the free adsorbate.", "series": ["Core levels of the products of the adsorption of the hydrides of C, N, O and F on bare Mo(110), changing the element", "Core levels of the products of the adsorption of the hydrides of group 16 on bare Mo(110), changing the element", "Core levels of the products of the adsorption of water and the alcohols, ROH, on bare Mo(110), changing the group R", "Core levels of the products of the adsorption of oxidants on bare Mo(110), changing the oxidant", "Core levels of the products of the adsorption of H2O on the close-packed faces of bare metals, changing the metal", "Core levels of the products of the adsorption of H2O on the metals, nitrides and oxides that meet in selective deposition, changing the surface"], "slab": "The slab was cut from the bulk crystal, with 4 atomic layers. The lowest 2 are held at the bulk's places. Here its cell has 64 Mo, O and 2 H in all, on 1.12 nm², which makes 0.89 of the added species per nm².", "definition": "A binding energy is the energy that takes one electron out of that atom's core shell, with the other electrons relaxed and the nuclei held, as in the main line of an X-ray photoelectron spectrum (XPS). It counts from the Fermi level. For a shift from a gas, the clean face's work function is added. A shift is this line less the other, so that a positive one is a higher binding energy. Its initial-state part is the change in the depth of the shell's Kohn–Sham level without a hole, and its final-state part is the rest, which is negative where the hole is better screened. Satellites, multiplets and vibrations are left out.", "method": "Plane-wave PAW DFT in VASP 6.6.1, in r²SCAN, RPBE and PBEsol, all on that one structure, with a cutoff of 450 eV, real-space projectors, Gaussian smearing of 0.15 eV, a Γ-centred 3×3 mesh, and the Coulomb kernel cut off across the vacuum. The PAW files are Mo_sv, O and H. Each energy is the difference of two self-consistent total energies, with and without the hole (ΔSCF). The hole is spherical and has no spin, and the rest of the core is frozen. The runs have no spin. The electron goes to the Fermi level. Our own classical correction, for a charge and its mirror image with the calculated dipole, takes out the repulsion of the hole's periodic images. Charges are Bader's, from critic2, and count the hole's own. They're only a rough guide to a shift, since a hole makes its atom's basin swell, and the border between two atoms of one element moves easily. So a species' gain of Bader electrons overstates what the hole draws from the slab, most of all where its atom is bonded to the surface. A bond here is a distance within about 0.4 Å of the sum of two covalent radii.", "scale": "The calculation gives only differences, so each functional is made to match one measured line of each element, which no shift depends on: O 1s at 539.9 eV in H2O gas (as given by Ozaki et al., 2016); Mo 3d5/2 at 227.9 eV from the Fermi level in molybdenum (as given by the X-Ray Data Booklet).", "known_errors": "Our lab check was on faces of metals, clean and with atoms or small molecules. r²SCAN missed 19 measured shifts of the substrate's own top atoms by 0.07 eV on average, or 20% of their mean size (RPBE by 0.06 eV and PBEsol by 0.06 eV), and by 0.1 at most, and had the right sign in 15 of the 15 of 0.2 eV or more. It missed 34 binding energies by 0.20 eV on average, or 0.05% (RPBE by 0.26 eV and PBEsol by 0.27 eV), and by 0.7 at most. In a change of those from one species or surface to another it missed by 0.29 eV, or 23% of the changes' mean size. That met our own marks. On the molecules by which we chose the PAW files, r²SCAN's shifts differed on average from those of all-electron PySCF, whose whole core relaxes, by 0.03 eV for O (2%; 8 molecules; 0.05 eV in the final-state part alone) and 0.17 eV for Mo (3%; 4 molecules; 0.04 eV in the final-state part alone). In tests on Al, Cu or Ru, a line moved by 0.02 eV on average and 0.07 at most with the holes twice as far apart, at the same coverage (6 holes, in PBEsol); by 0.01 eV on average and 0.02 at most with a finer k-mesh (6 holes, in PBEsol); by 0.04 eV on average and 0.14 at most with a cutoff of 600 eV and exact projectors (6 holes, in r²SCAN). At the top of a tall species the holes' distance moved one by 0.11 eV. No thicker slab of a metal was tested. No shift of a surface species from a free molecule was checked against measurements, and such a one also has the error of the face's vacuum level. The lines are for this coverage, and include the field of the species in the other cells. In three PBEsol tests outside metals, a quarter of the coverage moved a line by 0.14 to 0.37 eV, or 14 to 27% of the species' change to the vacuum level. A line also depends on its structure: bonds 0.02 Å shorter moved one molecule's Hf 4f by 0.22 eV.", "substrate": {"about": "Its own lines are of a hole in a supercell of 64 atoms of the bulk crystal, at the slab's calculated lattice. The scales' crystals have lattices of their own, so even a pure metal's line can differ a little from the one that sets its scale.", "binding_energy_eV": {"Mo 3d5/2": {"r²SCAN": 227.9, "RPBE": 227.9, "PBEsol": 227.9}}, "clean_face's_work_function_eV": {"r²SCAN": 4.63, "RPBE": 4.45, "PBEsol": 4.74}, "work_function_with_the_species_in_r²SCAN_eV": 4.23}, "lines": [{"line": "O 1s", "atom": "O1", "which_is": "O in OH, bonded to H, and to 3 Mo of the surface", "atoms_like_it_with_itself": 1, "bond_lengths_ang": {"H": [0.96], "surface Mo": [2.12, 2.21, 2.23]}, "height_over_the_clean_face's_outermost_heavy_atom_ang": 1.4, "binding_energy_eV": {"r²SCAN": 532.39, "RPBE": 532.35, "PBEsol": 532.51}, "shifts": [{"from": "free H2O's O bonded to 2 H", "eV": {"r²SCAN": -2.88, "RPBE": -3.1, "PBEsol": -2.65}, "initial-state_part_in_r²SCAN_eV": 2.08, "final-state_part_in_r²SCAN_eV": -4.96}], "in_r²SCAN": {"bader_charge_without_and_with_the_hole_e": [-1.33, -0.93], "species'_gain_of_bader_electrons_with_the_hole": 0.45, "correction_for_the_hole's_images_already_included_eV": 0.0}}, {"line": "Mo 3d5/2", "atom": "Mo2", "which_is": "surface Mo bonded to H and 10 Mo, and to O of the species", "atoms_like_it_with_itself": 1, "bond_lengths_ang": {"H": [1.92], "Mo": "2.69 to 3.15", "species O": [2.23]}, "height_over_the_clean_face's_outermost_heavy_atom_ang": 0.1, "binding_energy_eV": {"r²SCAN": 227.91, "RPBE": 227.89, "PBEsol": 227.89}, "shifts": [{"from": "the substrate's own line", "eV": {"r²SCAN": 0.01, "RPBE": -0.01, "PBEsol": -0.01}, "initial-state_part_in_r²SCAN_eV": 0.18, "final-state_part_in_r²SCAN_eV": -0.17}], "in_r²SCAN": {"bader_charge_without_and_with_the_hole_e": [0.32, -0.11], "correction_for_the_hole's_images_already_included_eV": 0.0}}, {"line": "Mo 3d5/2", "atom": "Mo3", "which_is": "surface Mo bonded to H and 10 Mo", "atoms_like_it_with_itself": 2, "bond_lengths_ang": {"H": [2.07], "Mo": "2.63 to 3.17"}, "height_over_the_clean_face's_outermost_heavy_atom_ang": 0.0, "binding_energy_eV": {"r²SCAN": 227.65, "RPBE": 227.64, "PBEsol": 227.65}, "shifts": [{"from": "the substrate's own line", "eV": {"r²SCAN": -0.24, "RPBE": -0.25, "PBEsol": -0.25}, "initial-state_part_in_r²SCAN_eV": -0.09, "final-state_part_in_r²SCAN_eV": -0.15}], "in_r²SCAN": {"bader_charge_without_and_with_the_hole_e": [0.09, -0.34], "range_of_the_like_atoms'_initial-state_shifts_from_this_one_eV": [0.0, 0.08], "correction_for_the_hole's_images_already_included_eV": 0.0}}, {"line": "Mo 3d5/2", "atom": "Mo4", "which_is": "surface Mo bonded to 10 Mo, and to O of the species", "atoms_like_it_with_itself": 2, "bond_lengths_ang": {"Mo": "2.63 to 3.16", "species O": [2.12]}, "height_over_the_clean_face's_outermost_heavy_atom_ang": 0.0, "binding_energy_eV": {"r²SCAN": 227.82, "RPBE": 227.8, "PBEsol": 227.8}, "shifts": [{"from": "the substrate's own line", "eV": {"r²SCAN": -0.08, "RPBE": -0.1, "PBEsol": -0.09}, "initial-state_part_in_r²SCAN_eV": 0.04, "final-state_part_in_r²SCAN_eV": -0.12}], "in_r²SCAN": {"bader_charge_without_and_with_the_hole_e": [0.2, -0.23], "range_of_the_like_atoms'_initial-state_shifts_from_this_one_eV": [0.0, 0.09], "correction_for_the_hole's_images_already_included_eV": 0.0}}], "agreement_of_the_functionals": {"shifts_whose_sign_they_agree_on": 2, "shifts_whose_sign_they_disagree_on": 0, "other_shifts_within_0.1_eV_of_zero_in_one_or_more": 2, "their_mean_span": "0.13 eV, or 16% of the shifts' mean size"}, "clean_face's_top_atoms'_binding_energies_in_r²SCAN_eV": ["Mo bonded to 10 Mo, 0.0 Å deep: 227.71", "Mo bonded to 14 Mo, 2.1 Å deep: 228.03"], "structure": {"about": "In Å, with z along the outward normal. The atoms with lines are numbered, and the rest of the species and the slab's nearest atoms follow.", "cell_ang": [[10.891, 0.0, 0.0], [-3.63, 10.268, 0.0], [0.0, 0.0, 19.0]], "atoms": ["O1 0.00 0.00 0.00", "Mo2 -0.32 -1.74 -1.36", "Mo3 2.50 -1.81 -1.43", "Mo4 -1.31 0.88 -1.41", "H -0.05 0.04 0.96", "H 0.98 -2.66 -0.30", "Mo 1.52 0.81 -1.39", "Mo 5.13 -1.74 -1.43", "Mo -3.94 0.82 -1.44", "Mo -2.12 3.39 -1.44", "Mo 3.33 -4.33 -1.44", "Mo 1.48 -3.02 -3.57", "Mo 3.31 -0.45 -3.57", "Mo -2.14 -0.45 -3.56", "Mo -0.32 2.11 -3.56", "Mo 0.57 -0.45 -3.55", "Mo 0.59 -4.28 -1.42", "Mo -1.23 -3.03 -3.58", "Mo -3.06 -1.74 -1.45", "Mo 4.21 -3.02 -3.58", "Mo -3.06 2.12 -3.59", "Mo 4.17 0.82 -1.44", "Mo -2.14 -4.28 -1.44", "Mo 0.59 3.40 -1.45"]}, "run_times": ["the ground state of a slab in VASP, in PBEsol and then RPBE and then r²SCAN (67 atoms): 2,147 s on 16 vCPUs (AMD EPYC).", "a core hole of a slab in VASP, in PBEsol and then RPBE and then r²SCAN, 4 runs (67 atoms): 1,661 to 2,814 s each on 16 vCPUs (AMD EPYC, Intel Xeon)."]}